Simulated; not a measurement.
{"formula": "K3La2PuS6", "space_group": "C2/m", "property": "effective masses", "method": {"name": "r²SCAN+rVV10 without spin–orbit coupling or phonons, as the bare bands' conductivity masses, averaged over each edge's carriers at 300 K", "program": "The DFT code and BoltzTraP2 26.3.1"}, "notes": ["A carrier's mass is the harmonic mean over directions.", "The distance to the next band is the least at one k-point, among the states within 0.1 eV of the edge.", "A density-of-states mass is that of one band with both spins which would hold as many carriers.", "The moments are held in their order, which a real crystal may have lost at 300 K. Another order, even of nearly the same energy, can halve or double a heavy mass.", "Values are capped at 50 mₑ. A heavier mass is only rough, and the interpolation's noise can make it far too light.", "In reality an actinide's 5f bands are much changed by spin–orbit coupling and by correlation, which are left out, so the figures for any edge that is made of them are only a rough guide.", "Coordinates of k are in the reciprocal axes of the conventional cell.", "The remaining notes are on the crystal's structure and ground state.", "A partly filled 5f shell has several states in r²SCAN, and a calculation can end in one that is up to 0.1 eV per atom above the lowest, with another gap and another ranking of the magnetic orders.", "r²SCAN puts the filled 5f levels of plutonium too high and the empty ones too low, so the real gap may be much wider than r²SCAN's.", "With spin–orbit coupling a gap in r²SCAN+rVV10 is usually too narrow, so it needn't be nearer the real one than the gap without.", "r²SCAN+rVV10 can choose the wrong magnetic order, or give one to a crystal that really has none."], "caution": "Some of these results are doubtful; see the notes after them.", "values": {"electron_mass_mₑ": 30, "electron_masses_by_direction_mₑ": {"normal to the bc plane": 17, "along b": 38, "along c": "over 50"}, "electron_density_of_states_mass_mₑ": 11, "effective_density_of_conduction_states_at_300_K_per_cm3": 9e+20, "conduction_bottom_at": "zone-boundary point k = (0, 1, 0.5)", "distance_to_the_next_conduction_band_of_its_spin_eV": 0.07, "distance_to_the_conduction_bottom_of_the_other_spin_eV": 0.55, "hole_mass_mₑ": "over 50", "hole_masses_by_direction_mₑ": {"along a": 44, "along b": "over 50", "normal to the ab plane": "over 50"}, "hole_density_of_states_mass_mₑ": 16, "effective_density_of_valence_states_at_300_K_per_cm3": 1.6e+21, "valence_top_at": "zone-boundary point k = (0, 1, 0)", "distance_to_the_next_valence_band_of_its_spin_eV": 0.0, "distance_to_the_valence_top_of_the_other_spin_eV": 1.51}, "structure": {"cell": {"a": 7.31, "b": 12.71, "c": 7.649, "beta": 108.66}, "sites": [["K", "2a", 0, 0, 0], ["K", "4g", 0, 0.3329, 0], ["La", "4h", 0, 0.1666, 0.5], ["Pu", "2d", 0, 0.5, 0.5], ["S", "4i", 0.2441, 0, 0.7099], ["S", "8j", 0.2327, 0.3367, 0.7102]], "relaxed_in": "r²SCAN+rVV10", "starting_structure": "a calculated one from the Alexandria database"}, "ground_state": {"method": "r²SCAN+rVV10", "program": "dft", "energy_above_hull_meV_per_atom": 2, "magnetic_order": "ferromagnetic", "kind_of_order_is_decided_in_this_method": false}, "notes_on_the_results": {"notes": ["Electrons, whose edge lies at the zone-boundary point k = (0, 1, 0.5): 17.0 mₑ normal to the bc plane, 37.9 along b and 66 along c, with a harmonic mean of 29.9. Their density-of-states mass, that of one band with both spins which would hold as many carriers as all their valleys do, is 10.9 mₑ. At the edge's own wavevector, the next band of its spin lies 0.16 eV higher. Among the states within 0.1 eV of the edge, that vertical distance falls to about 0.07 eV. The other spin's edge lies about 0.55 eV higher.", "The valence band comes within 0.02 eV of its top at the zone-boundary point k = (0, 1, 0.5) too.", "Holes, whose edge lies at the zone-boundary point k = (0, 1, 0): 44.1 mₑ along a, 81 along b and 410 normal to the ab plane, with a harmonic mean of 80. Their band comes within 0.02 eV of that edge at the zone-boundary point k = (0, 1, 0.5), where the gap counts as direct. Their density-of-states mass, that of one band with both spins which would hold as many carriers as all their valleys do, is 16.0 mₑ. At the edge's own wavevector, the next band of its spin lies 0.12 eV lower. Among the states within 0.1 eV of the edge, that vertical distance falls to zero. The other spin's edge lies about 1.51 eV lower.", "HSE06 puts the conduction bottom at zone-boundary point k = (0.5, 0.5, −0.5), so the electrons' masses may differ from these.", "HSE06 puts the valence top at Γ, so the holes' masses may differ from these.", "The gap of these bands, 1.02 eV, is well under HSE06's, 2.63, so their edges may be other states than the real ones, or have other shapes.", "The remaining notes are on the crystal's structure and ground state.", "The ground state's moments on plutonium are the spins alone, without the orbital moments that spin–orbit coupling brings. The real moments on plutonium, and their order, may be quite different, or they may vanish.", "The magnetic order is undecided, since the lowest states are too close to rank with confidence. The spins lie 7.3 Å or more apart and hardly couple, so they would be paramagnetic at all but the lowest temperatures."], "on_the_method": {"known_error": "We have no test on magnets or on bands as narrow as its electrons' and holes', whose masses depend strongly on the functional, and whose real carriers often hop as small polarons."}}, "run_times": {"this_property": ["r²SCAN+rVV10 single point with band energies, 4 runs (12 atoms, 150 k-points, spin-polarised): from 49 s to 2.0 min (both of those: bands at 320 k-points) on 16 vCPUs, summing to 5.4 min.", "BoltzTraP2, band interpolation and Boltzmann transport (12 atoms, 6 bands, 169 irreducible k-points): 4 s on 4 vCPUs (Intel Xeon).", "Together these used 86 vCPU-minutes."]}}